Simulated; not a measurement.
{"formula": "CeCuSn", "space_group": "P6_3/mmc", "property": "electric field gradients and quadrupole couplings", "method": {"name": "r²SCAN", "program": "dft", "known_error": "In our tests on 74 crystals, none a known magnet or with a U, 83 quadrupole couplings lay typically 10% from the measured ones, but small ones can be far off, and in four salts with nearly degenerate d orbitals Fe's Mössbauer splittings were mostly 1.6 to 3 times too large."}, "notes": ["The gradients are for atoms at rest. Vzz is the tensor's principal value of largest size. A coupling is the size of eQVzz/h, for the isotope's tabulated quadrupole moment Q (Stone, IAEA, INDC(NDS)-0833, 2021).", "Spin–orbit coupling is left out, which can move the gradients at and beside Ce and Sn. In our tests it moved some heavy elements' by next to nothing, and Bi's in Bi₂Se₃ by over half.", "The gradients are those of the magnetic state, whose order, uneven filling of the orbitals or slight distortion can give a site a gradient or an asymmetry that the structure's symmetry forbids. Where it makes a site's atoms differ, the largest is given. An NQR line leaves out the hyperfine field of that order, which would split it.", "The remaining notes are on the crystal's structure and ground state.", "A real form can lie above another if it is made at high pressure or temperature. DFT can also misrank two forms, as r²SCAN puts rutile above anatase, and hcp Co above bcc.", "r²SCAN leaves the 4f electron of trivalent Ce at the Fermi level, which can make an insulator a metal. A partly filled 4f shell has several states in r²SCAN, and a calculation can end in one that is up to 0.1 eV per atom above the lowest.", "r²SCAN can give a metal moments that are too large, or that the real one lacks, and can choose the wrong order."], "caution": "Some of these results are doubtful; see the notes after them.", "structure": {"cell": {"a": 4.533, "c": 8.24}, "sites": [["Ce", "2a", 0, 0, 0], ["Cu", "2c", "1/3", "2/3", 0.25], ["Sn", "2d", "1/3", "2/3", 0.75]], "relaxed_in": "r²SCAN", "starting_structure": "a calculated one from the Materials Project"}, "values": {"sites": {"Ce": {"Vzz_1e21_V_per_m2": null}, "Cu": {"Vzz_1e21_V_per_m2": 6.13, "asymmetry": 0.0, "Vzz_axis": "along c", "isotope": "63Cu", "quadrupole_coupling_size_MHz": 32.6, "highest_NQR_line_MHz": 16.3}, "Sn": {"Vzz_1e21_V_per_m2": -2.5, "asymmetry": 0.0}}}, "ground_state": {"method": "r²SCAN", "program": "dft", "energy_above_hull_meV_per_atom": 9, "magnetic_order": "ferromagnetic", "kind_of_order_is_decided_in_this_method": false}, "notes_on_the_results": {"notes": ["In 10²¹ V/m², Vzz comes out as −2.1 (asymmetry 0.00) at Ce. That isn't given as a value, since the f shell may be partly filled, and this calculation can't be relied on for which of its orbitals are filled.", "By Löwdin's projections, Cu's d orbitals hold 9.74 electrons, and dxy + dx²−y² − (dxz + dyz)/2 − dz² is −0.05, with z along the axis of Vzz. These counts move charge from anions to cations, so they compare only between sites with like neighbours, and to about 0.03 electron. A positive imbalance makes Vzz more positive, but uneven p orbitals, which aren't counted, often outweigh it.", "At Sn, a coarser mesh of k-points may change the gradient by up to a quarter, or by 0.04 × 10²¹ V/m² where it is small.", "The remaining notes are on the crystal's structure and ground state.", "The crystal lies 9 meV per atom above another structure of this formula, one from OQMD in space group F-43m.", "The magnetic order is undecided, since the lowest states are too close to rank with confidence."]}, "run_times": {"this_property": ["r²SCAN single point with electric field gradients, 2 runs (6 atoms, spin-polarised): 48 s (1,568 k-points) and 86 s (3,240 k-points) on 16 vCPUs (AMD EPYC).", "r²SCAN single point (6 atoms, 864 k-points, spin-polarised): 3.3 min on 4 vCPUs (AMD EPYC).", "Together these used 49 vCPU-minutes."]}}